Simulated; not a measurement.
{"material": "amorphous SiO₂/largely crystalline HfO₂ with an oxide layer of 75% Zr and 25% Ta", "family": "dipole layers between amorphous silica and largely crystalline hafnia", "design": {"dopant": "Zr", "codopant": "Ta", "share": 25}, "added_cations_1e14_per_cm2": {"Ta": 1.81, "Zr": 5.44}, "method": "Learned potentials made this structure. NEP89 quenched the two films, and PET-MAD relaxed them, and then, with every mass set to 25 u, melted the middle of the stack at 5000 K, held it at 3200 K for 4.5 ps, cooled it to 1400 K in 9 ps and then to 100 K, and relaxed it. r²SCAN at 500 eV (PAW, Γ point, dipole correction) then relaxed it for up to 12 steps, towards 0.12 eV/Å. Atoms tagged 0 stayed where the potentials put them, and those tagged 2 moved as one body. The undoped stacks' and crystalline oxides' values were calculated beforehand in the DFT code, with the same PAW files. A threshold shift is the vacuum step of a blank, which is the same stack with a layer of HfO₂, less this stack's.", "check_against_measurements": "This method missed its check: for six elements, differences between mean shifts were 0.32 V off, where 0.25 was allowed and predicting no change gives 0.44. That supports a large change's direction, and not its size. The other quantities are unchecked. No measured shift was compared for Zr.", "limits": "There is no silicon channel, gate metal or fixed charge, and the layer was put at the interface by hand. The potentials have no explicit long-range electrostatics. PET-MAD's energies favour large dipoles more than r²SCAN's do, so it probably exaggerates differences between layers. The slab's free faces can set its gap. The melt's height is fixed by an assumed volume for each oxide, which the added thickness mostly repeats.", "note": "This is one small glass. Its step scatters from glass to glass by 0.6 to 1.2 V, depending on the layer, so only the mean of many is a prediction. A state's shares are as the DFT code divides it among the atoms, and another division would give other shares.", "zero_of_the_shifts": "The blank only adds HfO₂ to HfO₂, which should shift nothing, yet its vacuum step lies 0.26 ± 0.05 V from that of the stack with no layer, for an unknown cause. So the zero of these shifts is unsure by about that much, and those from the blank were mostly more negative than the measured ones. This layer's mean shift is negative from the blank and positive from the stack with no layer, so the calculation doesn't show which way it moves a threshold.", "threshold_shift_of_all_cells_V": {"mean": -0.126, "standard_error": 0.059, "cells": 127, "mean_from_the_stack_with_no_layer": 0.139}, "r2SCAN": {"vacuum_step_hafnia_less_silica_eV": -1.489, "slab_gap_eV": 4.019, "highest_filled_state_shares": {"O": 0.95, "Si": 0.0, "Hf": 0.02, "Zr": 0.03, "Ta": 0.0}, "lowest_empty_state_shares": {"O": 0.36, "Si": 0.0, "Hf": 0.09, "Zr": 0.05, "Ta": 0.5}, "threshold_shift_V": 0.222, "largest_force_left_eV_per_angstrom": 0.171, "dopants": {"Ta": {"effective_coordination_number": 5.58, "oxygen_bond_angstrom": 2.003, "share_of_its_oxygens_on_Si": 0.17, "share_of_its_oxygens_on_Hf": 0.67}, "Zr": {"effective_coordination_number": 4.77, "oxygen_bond_angstrom": 2.037, "share_of_its_oxygens_on_Si": 0.32, "share_of_its_oxygens_on_Hf": 0.52}}, "Si_O_Si_bridges": 44, "oxygens_on_one_Si": 8, "O_O_bonds": 0}, "structure_from_the_learned_potentials": {"cell_angstrom": [10.5, 10.5, 29.0], "elements": "O O Si O O O O O O Si Si O Si Si Si O O O Si O O O Si O O O Si Si O O Si O O O Si O Si O O Si O O O O O Si O Si O Si Si O O Si Si Si O O O O O Si O O O O Si Si O O O O Hf O O Hf Hf O O Hf O O O Hf O O O O O O O O O Hf O O O Hf Hf O O Hf O Hf O O Hf O Hf O Hf O O O Hf O Hf Hf O O O O O Hf Hf O Hf Hf Hf Hf O O O O O O Hf O O O O Hf O O O O O O O Zr O O Ta O O Zr O Zr Zr Zr O Zr O O O O Ta O O", "tags": "0111101110000010111110111110000101101110001000100110001101101110110101012112212111112221121122221122211112222121211112222211211211111122112222221111111111111111111111111", "positions_angstrom": [[4.499, 5.243, 7.873], [1.958, 2.625, 9.558], [5.578, 4.021, 11.831], [9.308, 4.17, 13.078], [3.751, 9.084, 11.868], [5.368, 9.921, 7.703], [4.799, 3.628, 13.196], [10.09, 0.008, 9.514], [8.898, 5.498, 10.828], [0.792, 3.009, 8.524], [7.914, 2.068, 6.249], [8.447, 5.785, 8.383], [2.76, 0.124, 5.509], [0.438, 2.083, 5.739], [8.657, 6.64, 9.726], [2.792, 8.955, 5.096], [0.622, 5.749, 11.842], [9.822, 7.784, 9.596], [2.446, 5.818, 14.381], [7.331, 7.407, 10.238], [1.381, 9.065, 10.764], [0.823, 3.657, 5.354], [5.132, 9.405, 12.638], [5.985, 1.096, 9.69], [9.506, 9.292, 11.761], [8.27, 1.121, 10.931], [1.798, 2.183, 11.124], [3.788, 9.513, 7.897], [1.086, 4.467, 7.805], [6.609, 2.054, 5.244], [2.963, 7.455, 5.926], [4.784, 4.112, 10.386], [4.731, 3.863, 5.619], [7.287, 7.834, 18.23], [4.205, 5.378, 9.516], [4.02, 1.155, 5.091], [2.086, 5.141, 11.605], [8.965, 6.78, 13.194], [5.988, 0.197, 12.102], [8.201, 5.135, 6.926], [9.337, 1.757, 5.496], [6.716, 5.608, 6.357], [2.741, 0.898, 11.368], [8.079, 3.522, 6.954], [2.84, 0.066, 7.128], [6.01, 0.874, 8.119], [2.658, 5.472, 10.11], [5.057, 2.26, 5.777], [9.622, 5.495, 6.156], [9.696, 1.407, 10.28], [6.687, 1.285, 11.128], [3.342, 8.028, 7.404], [1.396, 0.926, 5.049], [5.08, 5.308, 6.344], [2.791, 9.842, 10.854], [9.564, 5.545, 12.293], [7.493, 1.018, 7.44], [2.127, 3.536, 11.943], [8.97, 7.985, 16.391], [1.676, 6.366, 5.943], [4.895, 6.73, 10.118], [6.111, 6.916, 11.191], [9.869, 2.725, 9.316], [4.261, 6.503, 5.546], [3.498, 9.74, 9.437], [7.063, 2.536, 18.119], [0.707, 5.04, 6.293], [10.315, 9.135, 10.368], [0.707, 1.94, 7.321], [2.928, 5.816, 12.842], [5.08, 1.998, 7.39], [6.026, 8.065, 12.346], [9.132, 4.699, 22.412], [5.938, 6.661, 15.672], [5.607, 7.519, 20.047], [3.88, 2.113, 23.518], [7.38, 2.114, 23.52], [5.617, 10.272, 20.256], [5.629, 6.062, 23.893], [2.261, 9.002, 18.424], [2.272, 10.191, 20.225], [8.078, 2.442, 15.389], [7.424, 10.451, 18.28], [7.572, 6.498, 16.665], [0.376, 8.836, 22.136], [9.133, 3.257, 23.942], [3.88, 8.835, 22.133], [1.042, 2.048, 17.97], [9.28, 2.204, 19.856], [3.884, 6.114, 21.934], [5.65, 4.934, 20.194], [9.211, 5.509, 15.982], [7.374, 8.834, 22.135], [9.124, 9.948, 22.419], [7.378, 6.115, 21.934], [9.125, 0.814, 23.892], [2.186, 4.953, 20.339], [9.08, 9.225, 18.294], [5.628, 9.952, 22.422], [7.384, 3.585, 22.126], [2.129, 3.255, 23.936], [0.405, 1.093, 19.839], [7.038, 5.288, 18.178], [7.52, 1.322, 19.831], [9.074, 5.147, 20.329], [0.38, 6.116, 21.933], [5.632, 4.702, 22.411], [5.629, 0.817, 23.898], [0.377, 7.358, 23.522], [9.084, 10.172, 20.215], [3.878, 7.36, 23.522], [2.127, 2.272, 20.202], [9.124, 8.503, 23.947], [4.045, 7.714, 17.981], [0.34, 6.117, 19.75], [0.476, 10.004, 18.46], [7.449, 6.386, 19.858], [0.378, 2.112, 23.516], [2.128, 6.06, 23.889], [3.882, 3.584, 22.124], [2.128, 0.813, 23.889], [0.376, 0.865, 21.933], [7.828, 9.99, 14.448], [7.441, 0.615, 16.028], [7.375, 7.359, 23.523], [9.377, 7.484, 19.394], [2.165, 3.674, 18.721], [2.128, 9.947, 22.417], [5.667, 9.091, 18.587], [3.873, 6.447, 19.868], [2.086, 7.455, 19.79], [9.42, 0.186, 16.646], [2.211, 9.822, 16.453], [0.989, 7.526, 17.383], [3.886, 0.865, 21.935], [2.128, 8.502, 23.945], [3.918, 1.156, 19.87], [0.669, 4.894, 18.241], [7.376, 0.865, 21.936], [0.38, 3.585, 22.122], [5.625, 8.506, 23.951], [2.132, 4.699, 22.411], [9.128, 6.062, 23.891], [5.631, 3.259, 23.937], [6.289, 5.489, 11.965], [5.662, 2.332, 20.112], [3.963, 2.622, 18.338], [3.162, 4.666, 15.298], [0.262, 8.467, 14.59], [4.148, 10.4, 15.855], [0.416, 2.322, 15.111], [5.874, 9.604, 16.606], [0.125, 7.075, 15.834], [4.655, 9.627, 14.141], [0.292, 1.675, 11.459], [0.849, 0.888, 16.379], [5.592, 1.435, 15.572], [9.043, 8.751, 13.544], [9.504, 3.641, 14.958], [4.448, 2.998, 15.057], [3.029, 1.632, 15.478], [4.242, 6.108, 16.498], [2.924, 7.094, 15.261], [3.946, 10.32, 18.266], [6.599, 2.794, 11.652], [0.852, 5.638, 14.669], [5.674, 3.664, 18.545], [3.752, 5.14, 18.309], [5.304, 4.123, 16.577]]}, "structure_after_r2SCAN": {"cell_angstrom": [10.5, 10.5, 29.0], "elements": "O O Si O O O O O O Si Si O Si Si Si O O O Si O O O Si O O O Si Si O O Si O O O Si O Si O O Si O O O O O Si O Si O Si Si O O Si Si Si O O O O O Si O O O O Si Si O O O O Hf O O Hf Hf O O Hf O O O Hf O O O O O O O O O Hf O O O Hf Hf O O Hf O Hf O O Hf O Hf O Hf O O O Hf O Hf Hf O O O O O Hf Hf O Hf Hf Hf Hf O O O O O O Hf O O O O Hf O O O O O O O Zr O O Ta O O Zr O Zr Zr Zr O Zr O O O O Ta O O", "tags": "0111101110000010111110111110000101101110001000100110001101101110110101012112212111112221121122221122211112222121211112222211211211111122112222221111111111111111111111111", "positions_angstrom": [[4.499, 5.243, 7.873], [1.985, 2.685, 9.55], [5.923, 4.046, 11.676], [9.781, 4.176, 13.03], [3.928, 9.251, 11.971], [5.368, 9.921, 7.703], [5.277, 3.578, 13.078], [10.368, -0.03, 9.574], [9.258, 5.573, 10.811], [0.792, 3.009, 8.524], [7.914, 2.068, 6.249], [8.447, 5.785, 8.383], [2.76, 0.124, 5.509], [0.438, 2.083, 5.739], [8.895, 6.654, 9.67], [2.792, 8.955, 5.096], [0.958, 5.946, 11.96], [10.083, 7.769, 9.478], [3.071, 5.66, 14.376], [7.605, 7.462, 10.19], [1.609, 9.006, 10.838], [0.823, 3.657, 5.354], [5.393, 9.443, 12.609], [6.044, 1.072, 9.692], [9.779, 9.084, 11.786], [8.419, 0.909, 10.872], [1.894, 2.254, 11.121], [3.788, 9.513, 7.897], [1.086, 4.467, 7.805], [6.609, 2.054, 5.244], [2.963, 7.455, 5.926], [4.98, 4.15, 10.34], [4.731, 3.863, 5.619], [8.262, 7.841, 18.057], [4.364, 5.415, 9.501], [4.02, 1.155, 5.091], [2.353, 5.217, 11.642], [9.243, 6.724, 13.304], [6.161, 0.308, 12.136], [8.201, 5.135, 6.926], [9.337, 1.757, 5.496], [6.716, 5.608, 6.357], [2.834, 0.965, 11.342], [8.079, 3.522, 6.954], [2.84, 0.066, 7.128], [6.01, 0.874, 8.119], [2.853, 5.542, 10.131], [5.057, 2.26, 5.777], [9.622, 5.495, 6.156], [9.841, 1.344, 10.298], [6.874, 1.279, 11.058], [3.342, 8.028, 7.404], [1.396, 0.926, 5.049], [5.08, 5.308, 6.344], [2.949, 9.896, 10.898], [9.89, 5.6, 12.298], [7.493, 1.018, 7.44], [2.27, 3.604, 11.935], [9.819, 7.961, 16.146], [1.676, 6.366, 5.943], [5.134, 6.758, 10.01], [6.353, 6.96, 11.072], [9.897, 2.668, 9.328], [4.261, 6.503, 5.546], [3.586, 9.761, 9.45], [7.962, 2.513, 17.93], [0.707, 5.04, 6.293], [10.559, 9.057, 10.374], [0.707, 1.94, 7.321], [3.382, 5.792, 12.805], [5.08, 1.998, 7.39], [6.185, 8.101, 12.192], [10.138, 4.804, 22.256], [6.675, 6.801, 15.578], [6.587, 7.598, 19.895], [4.887, 2.218, 23.361], [8.387, 2.219, 23.363], [6.643, 10.37, 20.094], [6.636, 6.167, 23.736], [3.177, 9.144, 18.36], [3.27, 10.299, 20.106], [9.002, 2.475, 15.385], [8.457, 10.443, 18.122], [8.39, 6.544, 16.465], [1.383, 8.941, 21.98], [10.139, 3.362, 23.785], [4.886, 8.94, 21.977], [1.874, 2.309, 17.81], [10.17, 2.348, 19.728], [4.89, 6.219, 21.778], [6.619, 5.007, 20.054], [10.049, 5.482, 16.006], [8.381, 8.939, 21.978], [10.131, 10.053, 22.263], [8.384, 6.22, 21.778], [10.132, 0.919, 23.736], [3.118, 5.048, 20.16], [10.176, 9.244, 18.127], [6.634, 10.057, 22.266], [8.391, 3.69, 21.97], [3.136, 3.36, 23.779], [1.318, 1.302, 19.717], [8.0, 5.32, 18.032], [8.474, 1.351, 19.67], [10.115, 5.23, 20.136], [1.387, 6.221, 21.776], [6.639, 4.807, 22.254], [6.635, 0.922, 23.742], [1.383, 7.464, 23.366], [10.091, 10.302, 20.063], [4.885, 7.465, 23.366], [3.1, 2.388, 20.018], [10.13, 8.608, 23.79], [4.941, 7.814, 17.851], [1.333, 6.309, 19.56], [1.456, 10.283, 18.352], [8.466, 6.443, 19.698], [1.385, 2.217, 23.36], [3.134, 6.165, 23.732], [4.889, 3.689, 21.968], [3.135, 0.918, 23.733], [1.382, 0.97, 21.776], [8.627, 10.007, 14.395], [8.368, 0.653, 15.963], [8.381, 7.464, 23.367], [10.258, 7.625, 19.449], [3.129, 3.796, 18.528], [3.134, 10.052, 22.261], [6.665, 9.145, 18.454], [4.86, 6.546, 19.734], [3.072, 7.572, 19.693], [10.409, 0.13, 16.428], [3.102, 9.877, 16.378], [1.518, 7.855, 17.524], [4.892, 0.97, 21.779], [3.134, 8.608, 23.789], [4.893, 1.276, 19.728], [1.804, 5.238, 17.923], [8.382, 0.97, 21.779], [1.387, 3.69, 21.966], [6.632, 8.611, 23.795], [3.138, 4.804, 22.254], [10.135, 6.167, 23.734], [6.637, 3.364, 23.781], [6.593, 5.526, 11.82], [6.636, 2.427, 19.978], [4.918, 2.738, 18.2], [4.077, 4.698, 15.201], [1.1, 8.052, 14.42], [5.044, 10.477, 15.846], [1.258, 2.245, 14.855], [6.794, 9.664, 16.495], [1.038, 6.924, 15.885], [5.168, 9.499, 14.182], [0.391, 1.74, 11.487], [1.787, 1.002, 16.274], [6.505, 1.438, 15.362], [9.773, 8.626, 13.668], [10.394, 3.657, 14.827], [5.346, 3.012, 14.981], [3.91, 1.746, 15.556], [5.036, 6.186, 16.394], [3.256, 6.939, 15.424], [4.913, 10.41, 18.153], [6.963, 2.852, 11.384], [1.546, 5.281, 14.721], [6.667, 3.745, 18.394], [4.755, 5.235, 18.185], [6.242, 4.216, 16.43]]}, "run_times": ["melt and quench of 2 cells with the learned potential PET-MAD, 64 runs (169 atoms): 3,575 to 5,745 s each on 4 vCPUs (AMD EPYC).", "r²SCAN relaxation, 128 runs (169 atoms): 101 to 1,097 s each on 16 vCPUs (AMD EPYC, Intel Xeon).", "HSE06 single point, 4 runs (169 atoms): 649 to 826 s each on 16 vCPUs (AMD EPYC, Intel Xeon)."]}